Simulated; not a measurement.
{"material": "amorphous Zr₇₀Y₂₁Hf₉ oxynitride with 8% N", "nominal_atomic_percent": {"Hf": 3.19, "N": 5.17, "O": 59.4, "Y": 7.44, "Zr": 24.8}, "how_its_cells_were_made": "The learned potential PET-MAD-S 1.6 cooled 6 melts of about 100 atoms (starting temperature 3400 to 4300 K) at 74 to 260 K/ps, with its pressure corrected to DFT's, to 45% of their starting temperature, and then to 300 K in a few ps. VASP, in r²SCAN+rVV10 without spin, then relaxed each glass's atoms and volume at 0 K. Springs kept the hot anions from pairing. So fast a quench leaves more disorder than a real glass has, and the composition may really crystallise or unmix.", "cells": 6, "density": {"method": "The volume that VASP's r²SCAN+rVV10 gave after the learned potential's quench.", "known_error": "It was 4% from the measured density (root mean square) in 45 oxide glasses and dense films.", "g_per_cm3": 5.84}, "thermal_conductivity": {"method": "Calculated by the harmonic theory of Allen and Feldman, in r²SCAN+rVV10 without spin, by our plane-wave PAW DFT code. That relaxed each cell's atoms again at its volume, to 0.003 eV/Å, and found its force constants by perturbation theory, at 500 eV and Γ. They were interpolated to 4×4×4 wavevectors, with the long-ranged forces of the Born charges. A mode's diffusivity sums its couplings to the others by the heat flux, and we gave that sum's delta function a Gaussian's standard deviation of 1.1 to 1.2 meV, which is four spacings of the lower half of the modes. The modes have Bose–Einstein statistics, and the structure is frozen at every temperature. Anharmonicity, the long free paths of sound waves, any electrons' heat and a film's interfaces are left out.", "known_error": "It usually reads low, and it failed its check on films. For about 55 bulk oxide glasses at room temperature, it gave a median 0.8 of the measured value, and 0.65 to 1.1 for eight in ten. About a quarter of those were measured as diffusivities, which we multiplied by our own heat capacities. For 19 oxide and nitride films the median was 0.8 too, but that range was 0.5 to 1.6, and it predicted the changes between one laboratory's films no better than assuming none. In–Zn and In–Ga–Zn oxides read 0.45 to 0.75, and no oxide of Hf or Zr could be checked. Other temperatures are nearly unchecked, and the cold values can be much lower still, as Si₃N₄'s was at 100 K.", "numerical_tests": "In tests on three to fourteen oxide cells each, other k-points, a higher cutoff or HSE06 moved the value at 300 K by under 2%. Twice the atoms moved Al₂O₃'s by 2%, and SiO₂'s by −1 ± 8%. VASP's force constants, with our own sum, agreed within 3% in two cells.", "cautions": ["Some of these results are doubtful; see the notes after them."], "at_300_k_w_per_m_k": 1.0, "its_standard_error_over_the_cells": 0.02, "by_cell_at_300_k_w_per_m_k": {"1": 1.01, "2": 1.08, "3": 0.964, "4": 0.957, "5": 1.02, "6": 1.0}, "thermal_diffusivity_at_300_k_mm2_per_s": 0.405, "by_temperature_w_per_m_k": {"100 K": 0.495, "150 K": 0.698, "200 K": 0.84, "250 K": 0.937, "300 K": 1.0, "400 K": 1.09, "500 K": 1.13, "600 K": 1.16}, "notes_on_the_results": {"cautions": ["In cell 5, the Bragg reflections are near or over our limit for a glass, so there may be some crystalline order.", "In cell 6, some interpolated modes away from Γ are imaginary, and are left out."]}}, "minimum_thermal_conductivity": {"method": "Cahill and Pohl's formula, for comparison, with the speeds of sound from Voigt's averages of VASP's r²SCAN+rVV10 elastic constants. For those a learned potential proposed how the ions follow a strain.", "known_error": "For about 75 oxides and nitrides, the value at 300 K was a median 1.0 times the measured one, and 0.7 to 1.6 for eight in ten. Such cells' Young's moduli average about a fifth under the measured ones, so the speeds are probably a tenth low.", "longitudinal_and_transverse_speeds_km_per_s": [5.71, 2.86], "at_300_k_w_per_m_k": 1.0, "at_high_temperature_w_per_m_k": 1.2}, "thermodynamics": {"method": "Our harmonic sums over the same r²SCAN+rVV10 modes of our DFT code, at constant volume.", "known_error": "They weren't checked against measurements. They leave out anharmonicity, expansion, the glass transition and the configurational entropy.", "heat_capacity_j_per_g_k": {"100 K": 0.168, "150 K": 0.262, "200 K": 0.334, "250 K": 0.387, "300 K": 0.424, "400 K": 0.471, "500 K": 0.497, "600 K": 0.512}, "vibrational_entropy_at_300_k_j_per_k_and_mole_of_atoms": 19.5, "zero_point_energy_mev_per_atom": 66.3}, "vibrations": {"method": "Our sums over the same harmonic r²SCAN+rVV10 modes and Allen–Feldman diffusivities of our DFT code, with the cells pooled. A participation ratio is 1 where all atoms share a mode's energy equally.", "known_error": "They weren't checked against measurements. In four cells of various glasses, VASP's wavenumbers agreed within about 5 cm⁻¹ (root mean square). So small a cell describes the lowest band poorly, and overstates a localised mode's participation ratio.", "columns": ["per cent of the modes", "their mean diffusivity in mm²/s", "per cent of the conductivity at 300 K", "their mean participation ratio at Γ", "per cent of the infrared intensity at Γ, by the Born charges of every cell"], "by_wavenumber_per_cm": {"0 to 50": [1.4, 1.145, 5.0, 0.19, 0.2], "50 to 100": [5.7, 0.641, 11.5, 0.27, 0.9], "100 to 150": [9.4, 0.511, 15.0, 0.3, 1.8], "150 to 200": [9.5, 0.474, 13.6, 0.36, 3.7], "200 to 250": [9.0, 0.426, 11.2, 0.41, 7.2], "250 to 300": [9.0, 0.361, 9.0, 0.44, 11.6], "300 to 350": [8.6, 0.325, 7.4, 0.43, 15.4], "350 to 400": [7.8, 0.331, 6.4, 0.4, 17.7], "400 to 450": [7.7, 0.333, 5.9, 0.38, 13.6], "450 to 500": [7.6, 0.311, 5.0, 0.35, 10.7], "500 to 550": [6.7, 0.288, 3.8, 0.32, 6.6], "550 to 600": [5.3, 0.272, 2.5, 0.3, 4.9], "600 to 650": [3.2, 0.231, 1.2, 0.26, 1.9], "650 to 700": [3.6, 0.254, 1.3, 0.28, 1.4], "700 to 750": [3.4, 0.209, 0.9, 0.2, 1.3], "750 to 800": [1.8, 0.148, 0.3, 0.1, 1.0], "800 to 850": [0.5, 0.039, 0.0, 0.04, 0.2], "850 to 900": [0.1, 0.016, 0.0, 0.02, 0.1]}}, "dielectric_response": {"method": "Perturbation theory in r²SCAN+rVV10 by our DFT code, on a shifted 2×2×2 mesh, with the ions' part from the harmonic modes at Γ. One soft mode can dominate that part in a cell, so these are medians over every cell.", "known_error": "These weren't themselves checked against measurements. In 356 oxide cells both constants were a median 2% above those of a method in VASP, whose static constant erred by about 25% against measured oxides. That one was 1.6 to 1.8 times too high for five of nine films with much La or Zr, and only 0.4 to 0.6 of the four highest measured constants, those of Nb₂O₅, SrTa₂O₆, LaLuO₃ and a bismuth borate.", "electronic_dielectric_constant": 4.77, "static_dielectric_constant": 24.6, "mean_born_charges_e": {"Hf": 5.02, "N": -3.21, "O": -2.59, "Y": 3.92, "Zr": 5.06}}, "notes_on_the_results": {"remarks": ["2 of the 6 melts showed Bragg peaks at first, and ended amorphous only when cooled again, faster."]}, "run_times": ["r²SCAN+rVV10 relaxation, perturbation theory with a field and Allen–Feldman sums in our DFT code, 6 runs (96 to 104 atoms): 543 to 649 s each on 16 vCPUs (AMD EPYC)."]}